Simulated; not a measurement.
{"formula": "Mg3Ga8Al3", "space_group": "Immm", "property": "relaxed structure and formation energy", "method": {"name": "r²SCAN", "program": "dft", "known_error": "On alloys and other crystals with few anions or none in our tests, it missed measured formation enthalpies by 0.05 eV per atom and volumes by 1.5% on average. Its competing phases and elements may have used any of our builds. Put on one zero, their energies agreed within 0.13 meV per atom in nine of ten, but about one magnetic run in fifty ended in another state."}, "notes": ["The hull is built from a list of measured and predicted phases of these elements, in the same method. Most of those were relaxed by a learned potential and then loosely by DFT, which in a few left the potential's cell as it was.", "The states at the Fermi level are averaged over about 0.1 eV.", "A label such as Mg1 counts that element's sites, in the structure's order.", "The formation energy is relative to hcp Mg, α-Ga and fcc Al.", "Our list of phases has no other structure of this formula, so none was compared."], "structure": {"cell": {"a": 4.103, "b": 10.208, "c": 12.085}, "sites": [["Mg", "2a", 0, 0, 0], ["Mg", "4i", 0, 0, 0.2982], ["Ga", "8l", 0, 0.2942, 0.1471], ["Ga", "8l", 0, 0.3759, 0.3515], ["Al", "2d", 0.5, 0, 0.5], ["Al", "4h", 0, 0.1827, 0.5]], "relaxed_in": "r²SCAN", "before_relaxation": {"source": "a calculated one from the Alexandria database", "space_group": "Immm", "cell": {"a": 4.295, "b": 10.19, "c": 12.024}, "sites": [["Mg", "2a", 0, 0, 0], ["Mg", "4i", 0, 0, 0.288], ["Ga", "8l", 0, 0.2916, 0.1495], ["Ga", "8l", 0, 0.3735, 0.3594], ["Al", "2d", 0.5, 0, 0.5], ["Al", "4h", 0, 0.1699, 0.5]]}}, "values": {"formation_energy_eV_per_atom": -0.035, "energy_above_hull_meV_per_atom": 68, "cohesive_energy_eV_per_atom": 2.79, "band_gap_eV": 0.0, "states_at_fermi_level_per_eV_per_atom": 0.35, "unenhanced_sommerfeld_coefficient_mJ_per_K2_per_mol_of_atoms": 0.82, "density_g_per_cm3": 4.67, "volume_Å3_per_atom": 18.08, "magnetic_order": "none", "dimensions_of_bonding": 3, "is_polar": false, "nearest_neighbours_Å": {"Ga–Ga": 2.53, "Ga–Al": 2.67, "Mg–Ga": 3.01}, "neighbours": {"Mg1": "12 Ga (8 at 3.01 and 4 at 3.49 Å) and 2 Mg at 3.60 Å", "Mg2": "10 Ga (8 at 3.01 and 2 at 3.51 Å), 4 Al (2 at 3.07 and 2 at 3.19 Å) and 1 Mg at 3.60 Å", "Ga1": "3 Ga (1 at 2.61 and 2 at 2.69 Å), 3 Al (2 at 2.72 and 1 at 2.75 Å) and 4 Mg (2 at 3.01, 1 at 3.49 and 1 at 3.51 Å) [2 more Ga at 3.35 Å]", "Ga2": "4 Ga (1 at 2.53, 1 at 2.61 and 2 at 2.69 Å), 1 Al at 2.67 Å and 4 Mg at 3.01 Å", "Al1": "4 Ga at 2.75 Å, 4 Al at 2.77 Å and 4 Mg at 3.19 Å [cuboctahedron]", "Al2": "6 Ga (2 at 2.67 and 4 at 2.72 Å), 2 Al at 2.77 Å and 2 Mg at 3.07 Å"}, "lowest_mixture_of_other_formulas": [{"formula": "Mg2Ga5", "space_group": "I4/mmm", "share_of_atoms": 0.75, "formation_energy_eV_per_atom": -0.137, "structure_is_from": "the Materials Project"}, {"formula": "Al", "share_of_atoms": 0.214}, {"formula": "Ga", "share_of_atoms": 0.036}], "energy_above_that_mixture_meV_per_atom": 68}, "notes_on_the_results": {"notes": ["DFT reaches this structure both by itself and after a learned potential has taken the relaxation's first steps. No distortion of lower symmetry was looked for, except any that an order of spins or orbitals brings, so the crystal may be unstable against one.", "No moments survive from a start with parallel spins."]}, "run_times": {"relaxation_and_ground_state": ["The learned potential PET-MAD, first guess at the structure, which DFT may not use (14 atoms): 13 s on 4 vCPUs (AMD EPYC).", "r²SCAN single point, 4 runs (14 atoms): from 11 s (40 k-points, spin-polarised) to 14 s (135 k-points, spin-polarised, light settings) on 4 vCPUs (AMD EPYC), summing to 49 s.", "r²SCAN single point (14 atoms, 375 k-points): 10 s on 16 vCPUs (AMD EPYC).", "r²SCAN relaxation, 3 runs (14 atoms): from 8 s (81 k-points, 6 steps) to 15 s (375 k-points, 5 steps) on 16 vCPUs (AMD EPYC), summing to 32 s.", "r²SCAN single point with band energies (14 atoms, 192 k-points, bands at 166 k-points): 14 s on 16 vCPUs (AMD EPYC).", "Together these used 19 vCPU-minutes."]}}